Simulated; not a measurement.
{"formula": "Rb2CuCoBr6", "space_group": "P-1", "property": "a calculation that gave no result", "of": {"calculation": "a fit to the energies of spin orders", "settings": {"transition": "Curie"}}, "method": {"name": "a fit to the energies of spin orders, for the crystal as relaxed in r²SCAN+U+rVV10 (U = 2.3 eV on Co)", "program": "The DFT code for the ground state"}, "notes": ["The remaining notes are on the crystal's structure and ground state.", "The crystal's structure is within 0.1 Å of space group I4/m.", "r²SCAN binds monovalent Cu in halides too weakly against divalent Cu and the metal, by 0.3 to 0.5 eV for each Cu atom in our tests against measurement. So it makes the real CuCl, CuBr and CuI unstable, and halides with less Cu too stable.", "r²SCAN+U+rVV10 can choose the wrong magnetic order, or give one to a crystal that really has none.", "With a U, an order of the d orbitals can distort a crystal far more than it really does."], "caution": "The crystal's structure or ground state is in some doubt; see the notes after the results.", "structure": {"cell": {"a": 7.093, "b": 7.119, "c": 7.47, "alpha": 118.34, "beta": 117.93, "gamma": 90.09}, "sites": [["Rb", "2i", 0.25, 0.7489, 0.4996], ["Cu", "1a", 0, 0, 0], ["Co", "1e", 0.5, 0.5, 0], ["Br", "2i", 0.1937, 0.7167, 0.9958], ["Br", "2i", 0.2765, 0.2743, 0.5529], ["Br", "2i", 0.2838, 0.1959, 0.0014]], "relaxed_in": "r²SCAN+U+rVV10 (U = 2.3 eV on Co)", "starting_structure": "a calculated one from the Alexandria database"}, "ground_state": {"method": "r²SCAN+U+rVV10", "program": "dft", "energy_above_hull_meV_per_atom": 30, "magnetic_order": "ferrimagnetic", "kind_of_order_is_decided_in_this_method": false}, "notes_on_the_results": {"notes": ["The calculation in r²SCAN+U+rVV10 (U = 2.3 eV on Co) gave no ordering temperature. The couplings were to be fitted to the energies of collinear orders. 15 runs were made, in cells of up to 20 atoms, of which 7 are left out, for moments that changed their sizes or directions. The k-meshes have 32 to 64 points. That leaves too few to fix the couplings, so there are no values. Spins that turn over or change size with their order don't follow a Heisenberg model.", "The remaining notes are on the crystal's structure and ground state.", "The crystal's relaxation moved far from the starting structure.", "The crystal's relaxation began in space group I4/mmm with 10 atoms in the primitive cell, and didn't keep that symmetry.", "The magnetic order is undecided, since the lowest states are too close to rank with confidence.", "The gap depends on the order: in r²SCAN+U+rVV10 and on the same k-points, another state, with opposed spins and no net moment, has a gap that is 0.23 eV wider.", "The crystal has moments on Cu, which has no U, and in our tests on such compounds the gap in r²SCAN+U+rVV10 was typically a third of HSE06's."]}, "run_times": {"this_calculation": ["r²SCAN+U+rVV10 single point, 15 runs (spin-polarised): from 8 s (20 atoms, 36 k-points) to 60 s (20 atoms, 32 k-points) on 16 vCPUs, summing to 7.7 min."]}}